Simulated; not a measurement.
{"formula": "Fe2B2O5", "space_group": "P-1", "property": "band gap and magnetic moments under pressure", "method": {"name": "r²SCAN+U (U = 2.5 eV on Fe), from cells of slightly less and more volume with the shape and atoms relaxed, at 0 K", "program": "dft", "known_error": "In our tests of r²SCAN on nine mostly stiff crystals without moments, the gap's dE/d ln V was on average 1.0 eV from the measured one and its dE/dP 7 meV per GPa, though a soft crystal's error per GPa can be many times that, and those tests say nothing of a magnet's slopes."}, "notes": ["The remaining notes are on the crystal's structure and ground state.", "In our tests on oxides, the gap in r²SCAN with a U missed measured ones by 0.5 eV on average, and was about as often too wide as too narrow.", "r²SCAN+U can choose the wrong magnetic order, or give one to a crystal that really has none."], "caution": "Some of these results are doubtful; see the notes after them.", "structure": {"cell": {"a": 3.265, "b": 6.134, "c": 9.395, "alpha": 104.11, "beta": 90.67, "gamma": 91.83}, "sites": [["Fe", "2i", 0.2373, 0.3636, 0.101], ["Fe", "2i", 0.2652, 0.7908, 0.6373], ["B", "2i", 0.3038, 0.3204, 0.6454], ["B", "2i", 0.3349, 0.8748, 0.1692], ["O", "2i", 0.2139, 0.0866, 0.1792], ["O", "2i", 0.2355, 0.2728, 0.4994], ["O", "2i", 0.2556, 0.5255, 0.7387], ["O", "2i", 0.262, 0.6904, 0.0571], ["O", "2i", 0.4408, 0.1419, 0.7032]], "relaxed_in": "r²SCAN+U (U = 2.5 eV on Fe)", "starting_structure": "a calculated one from the Materials Project"}, "values": {"gap_slope_with_pressure_meV_per_GPa": 5.4, "gap_slope_with_log_volume_eV": -0.65, "least_direct_gap_slope_with_log_volume_eV": 2.25, "log_moment_slope_with_log_volume": 0.02, "hydrostatic_bulk_modulus_GPa": 119}, "ground_state": {"method": "r²SCAN+U", "program": "dft", "energy_above_hull_meV_per_atom": 8, "band_gap_eV": 2.87, "magnetic_order": "antiferromagnetic"}, "notes_on_the_results": {"notes": ["With 2% less and more volume (steps of 0.02 in ln V), and the shape and atoms relaxed, in the same magnetic order, the pressure changes by +2.50 and −2.27 GPa, which is a bulk modulus of 119 GPa. Each 1% of volume changes a by 0.62%, b by 0.17% and c by 0.23%, and the angles too.", "The r²SCAN+U gap changes by +12 meV when squeezed and by −14 meV when stretched, so dE/d ln V is −0.65 eV and dE/dP is 5.4 meV per GPa.", "The least direct gap changes by −45 meV when squeezed and by +45 meV when stretched, so its dE/d ln V is 2.25 eV and its dE/dP is −18.9 meV per GPa.", "The integral of the spin density's size, which is 0.88 μB per atom, changes by −0.04% when squeezed and by +0.04% when stretched, so d ln m/d ln V is 0.02.", "A slope of under 1 eV in the volume is within the method's error, so even its sign is unsure.", "The remaining notes are on the crystal's structure and ground state.", "The lowest calculated mixture of competing phases rests on the fitted energy of Fe, with which that metal's compounds are usually off by 0.1 eV for each of its atoms, and seldom by over 0.3. Alloys and other metal-rich compounds of Fe are left out in r²SCAN+U, and one of them might lower the mixture."]}, "run_times": {"this_property": ["r²SCAN+U relaxation in a fixed cell, 11 runs (36 atoms, 120 k-points, spin-polarised): from 82 s (3 steps) to 3.2 min (6 steps) on 16 vCPUs (AMD EPYC), summing to 23 min.", "r²SCAN+U single point with band energies, 3 runs (36 atoms, 120 k-points, bands at 62 k-points, spin-polarised): 60 to 65 s each on 16 vCPUs (AMD EPYC), summing to 3.1 min.", "Together these used 7.0 vCPU-hours."]}}